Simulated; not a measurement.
{"formula": "Li6Pu2O7", "space_group": "P-1", "property": "relaxed structure and formation energy", "method": {"name": "r²SCAN+U (U = 1 eV on Pu)", "program": "dft", "known_error": "On 18 oxides and halides of Np and Pu in our tests, each left out of the fit of its elements' energies, it missed measured formation enthalpies by 0.04 eV per atom on average, but, partly against estimated enthalpies, it put some halides 0.05 to 0.27 too low."}, "notes": ["The values with spin–orbit coupling rest on a further run, with no atom moved and the spins started along c. All the others leave it out.", "The hull is built from a list of measured and predicted phases of these elements, in the same method. Most of those were relaxed by a learned potential and then loosely by DFT, which in a few left the potential's cell as it was.", "The energies of the metals with a U, and of O₂, F₂ and Cl₂, each have a shift that is fitted to measured formation enthalpies.", "The density takes Pu's mass number as 244.", "A label such as Li1 counts that element's sites, in the structure's order.", "The formation energy is relative to bcc Li, Pu's fitted energy and O₂'s fitted energy.", "Our list of phases has no other structure of this formula, so none was compared.", "The moments on plutonium are the spins alone, without the orbital moment, which opposes the spin and is usually as large or larger. The real moments on plutonium, and their order, may be quite different, or they may vanish.", "Plutonium has no stable isotope, so this crystal is radioactive.", "Its gap is called direct or indirect in the zone of the magnetic cell, which is twice as large as the crystal's primitive cell and folds its bands.", "The formation energy isn't corrected for spin–orbit coupling.", "In our tests on NpO₂ and PuO₂, the gap in r²SCAN+U was 0.9 to 1.4 eV too narrow (against the measured gaps in McCleskey et al., J. Appl. Phys. 113, 013515, 2013).", "With spin–orbit coupling a gap in r²SCAN+U is usually too narrow, so it needn't be nearer the real one than the gap without.", "r²SCAN+U can choose the wrong magnetic order, or give one to a crystal that really has none."], "caution": "Some of these results are doubtful; see the notes after them.", "structure": {"cell": {"a": 5.915, "b": 5.653, "c": 5.975, "alpha": 66.95, "beta": 86.42, "gamma": 85.31}, "sites": [["Li", "2i", 0.1713, 0.2116, 0.1607], ["Li", "2i", 0.1284, 0.4158, 0.6641], ["Li", "2i", 0.5291, 0.7682, 0.5719], ["Pu", "2i", 0.3316, 0.7451, 0.0587], ["O", "1a", 0, 0, 0], ["O", "2i", 0.1798, 0.4303, 0.342], ["O", "2i", 0.3399, 0.5044, 0.8359], ["O", "2i", 0.4506, -0.0075, 0.248]], "relaxed_in": "r²SCAN+U (U = 1 eV on Pu)", "before_relaxation": {"source": "a calculated one from the Open Quantum Materials Database", "space_group": "P-1", "cell": {"a": 5.545, "b": 5.699, "c": 6.169, "alpha": 68.02, "beta": 86.66, "gamma": 79.88}, "sites": [["Li", "2i", 0.1254, 0.2668, 0.1734], ["Li", "2i", 0.1256, 0.372, 0.6759], ["Li", "2i", 0.4717, 0.777, 0.5779], ["Pu", "2i", 0.3553, 0.7468, 0.0756], ["O", "1a", 0, 0, 0], ["O", "2i", 0.2171, 0.458, 0.362], ["O", "2i", 0.2713, 0.5318, 0.854], ["O", "2i", 0.4623, 0.0024, 0.2493]]}}, "values": {"formation_energy_eV_per_atom": -2.616, "energy_above_hull_meV_per_atom": 48, "band_gap_eV": 1.89, "gap_is_direct": false, "least_direct_gap_eV": 1.9, "density_g_per_cm3": 5.82, "volume_Å3_per_atom": 12.21, "magnetic_order": "antiferromagnetic", "kind_of_order_is_decided_in_this_method": true, "net_moment_μB_per_formula_unit": 0.0, "band_gap_with_spin_orbit_eV": 1.78, "dimensions_of_bonding": 3, "is_polar": false, "nearest_neighbours_Å": {"Li–O": 1.88, "Pu–O": 2.13}, "neighbours": {"Li1": "4 O at 1.94 to 2.24 Å [LiO₄, with angles of 91 to 153°]", "Li2": "4 O (3 at 1.88 to 1.95 and 1 at 2.56 Å) and 1 Li at 2.39 Å [LiO₄, with angles of 89 to 124°]", "Li3": "4 O at 1.91 to 2.05 Å [LiO₄, with angles of 96 to 129°]", "Pu": "6 O at 2.13 to 2.30 Å [PuO₆ octahedron, angles 76 to 110°]", "O1": "4 Li (2 at 2.14 and 2 at 2.56 Å) and 2 Pu at 2.30 Å", "O2": "4 Li at 1.90 to 1.96 Å and 1 Pu at 2.13 Å", "O3": "3 Li (1 at 1.88, 1 at 2.04 and 1 at 2.24 Å) and 2 Pu at 2.24 and 2.27 Å", "O4": "3 Li (1 at 1.91, 1 at 1.95 and 1 at 2.05 Å) and 2 Pu at 2.26 and 2.29 Å"}, "shortest_distances_of_other_pairs_Å": {"Li–Pu": 2.97, "Pu–Pu": 3.46}, "lowest_mixture_of_other_formulas": [{"formula": "Li2O", "space_group": "Fm-3m", "share_of_atoms": 0.6, "formation_energy_eV_per_atom": -2.031, "structure_is_from": "the Materials Project"}, {"formula": "PuO2", "space_group": "Fm-3m", "share_of_atoms": 0.4, "formation_energy_eV_per_atom": -3.613, "structure_is_from": "the Materials Project"}], "energy_above_that_mixture_meV_per_atom": 48}, "notes_on_the_results": {"notes": ["DFT reaches this structure both by itself and after a learned potential has taken the relaxation's first steps. No distortion of lower symmetry was looked for, except any that an order of spins or orbitals brings, so the crystal may be unstable against one.", "The crystal's relaxation moved far from the starting structure.", "Through its 4 O, Li1 shares edges with 2 Li and 3 Pu, and corners with 6 Li (Li–O–Li 105 to 180°) and 1 Pu. Through its 4 O, Li2 shares edges with 2 Li and 1 Pu, and corners with 7 Li (Li–O–Li 91 to 180°) and 4 Pu. Through its 4 O, Li3 shares edges with 2 Li and 2 Pu, and corners with 5 Li (Li–O–Li 91 to 172°) and 3 Pu. Through its 6 O, Pu shares edges with 6 Li and 2 Pu, and corners with 8 Li and 1 Pu (Pu–O–Pu 180°).", "Occupations of the f shells' natural orbitals, out of 1 for each spin, with U = 1 eV on Pu: Pu, majority 0.99 × 3, 0.98, 0.18, 0.16, 0.13 and minority 0.13, 0.11, 0.10, 0.05, 0.04 × 2, 0.01. These 5f orbitals are found without spin–orbit coupling, which would mix them, so the real states are combinations of them.", "The electrons with a U may settle in several states, and this is the lowest that a search found in this cell."]}, "run_times": {"relaxation_and_ground_state": ["The learned potential PET-OMat, first guess at the structure, which DFT may not use (15 atoms): 12 s on 4 vCPUs (AMD EPYC).", "r²SCAN+U single point, 4 runs (15 atoms, 48 k-points, spin-polarised): from 72 s to 3.0 min on 4 vCPUs (Intel Xeon), summing to 7.4 min.", "r²SCAN+U single point, 31 runs (spin-polarised): from 12 s (30 atoms, 32 k-points, light settings) to 3.6 min (30 atoms, 120 k-points) on 16 vCPUs, summing to 27 min.", "r²SCAN+U search for the lowest filling of the orbitals, 3 runs (spin-polarised, light settings): from 93 s (30 atoms, 12 k-points) to 2.0 min (15 atoms, 3×3×3 k-mesh) on 4 vCPUs (Intel Xeon), summing to 5.2 min.", "r²SCAN+U relaxation, 4 runs (spin-polarised): from 24 s (15 atoms, 36 k-points, 2 steps) to 9.0 min (30 atoms, 120 k-points, 6 steps) on 16 vCPUs (Intel Xeon), summing to 15 min.", "r²SCAN+U single point with band energies, 3 runs (30 atoms, spin-polarised): from 35 s (18 k-points, bands at 15 k-points) to 2.1 min (120 k-points, bands at 97 k-points) on 16 vCPUs (Intel Xeon), summing to 4.7 min.", "r²SCAN+U+SOC single point with band energies, 2 runs (30 atoms, 18 k-points): 8.1 min (bands at 15 k-points) and 59 min (with a search for the band edges over many further k-points) on 16 vCPUs (Intel Xeon).", "Together these used 31 vCPU-hours."]}}